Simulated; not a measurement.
{"formula": "Sr2MnHfO6", "space_group": "C2/m", "property": "band gap and magnetic moments under pressure", "method": {"name": "r²SCAN+U (U = 1.7 eV on Mn), from cells of slightly less and more volume with the shape and atoms relaxed, at 0 K", "program": "dft", "known_error": "In our tests of r²SCAN on nine mostly stiff crystals without moments, the gap's dE/d ln V was on average 1.0 eV from the measured one and its dE/dP 7 meV per GPa, though a soft crystal's error per GPa can be many times that, and those tests say nothing of a magnet's slopes."}, "notes": ["The slopes leave out spin–orbit coupling, which can change them.", "The remaining notes are on the crystal's structure and ground state.", "In our tests on oxides, the gap in r²SCAN with a U missed measured ones by 0.5 eV on average, and was about as often too wide as too narrow.", "r²SCAN+U can choose the wrong magnetic order, or give one to a crystal that really has none."], "caution": "Some of these results are doubtful; see the notes after them.", "structure": {"cell": {"a": 9.652, "b": 5.572, "c": 5.593, "beta": 125.35}, "sites": [["Sr", "4i", 0.2505, 0, 0.7516], ["Mn", "2a", 0, 0, 0], ["Hf", "2d", 0, 0.5, 0.5], ["O", "4i", 0.2402, 0, 0.2764], ["O", "8j", 0.0186, 0.2406, 0.7786]], "relaxed_in": "r²SCAN+U (U = 1.7 eV on Mn)", "starting_structure": "a calculated one from the Alexandria database"}, "values": {"gap_slope_with_pressure_meV_per_GPa": null, "gap_slope_with_log_volume_eV": null, "least_direct_gap_slope_with_log_volume_eV": null, "log_moment_slope_with_log_volume": null, "hydrostatic_bulk_modulus_GPa": null}, "ground_state": {"method": "r²SCAN+U", "program": "dft", "energy_above_hull_meV_per_atom": 0, "band_gap_eV": 2.33, "band_gap_with_spin_orbit_eV": 2.32, "magnetic_order": "antiferromagnetic"}, "notes_on_the_results": {"notes": ["Under pressure the cell's shape doesn't follow smoothly, so the numbers that follow may be far off, and don't count as results. With 2% less and more volume (steps of 0.02 in ln V), and the shape and atoms relaxed, in the same magnetic order, the pressure changes by +6.14 and −7.74 GPa, which is a bulk modulus of 347 GPa. Each 1% of volume changes a by 0.18%, b by 0.37% and c by 0.97%, and the angles too. The r²SCAN+U gap changes by +101 meV when squeezed and by −223 meV when stretched. Those make no single slope. The squeezed side alone gives a dE/d ln V of −5.05 eV and the stretched side −11.17, and neither counts as a result. The least direct gap changes by +101 meV when squeezed and by −211 meV when stretched. Those make no single slope. The squeezed side alone gives a dE/d ln V of −5.05 eV and the stretched side −10.57, and neither counts as a result. The integral of the spin density's size, which is 0.34 μB per atom, changes by −0.72% when squeezed and by +1.20% when stretched, so d ln m/d ln V is 0.48.", "Its elastic constants didn't settle whether the structure is mechanically stable, and these results are for it with its symmetry kept.", "The remaining notes are on the crystal's structure and ground state.", "In rougher runs, whose k-points may differ, another magnetic order lies only 0.4 meV per Mn above the one that is given, and has a gap in r²SCAN+U that is about 0.4 eV wider."]}, "run_times": {"this_property": ["r²SCAN+U relaxation in a fixed cell, 11 runs (20 atoms, 150 k-points, spin-polarised): from 62 s (5 steps) to 3.0 min (11 steps) on 16 vCPUs, summing to 21 min.", "r²SCAN+U single point with band energies, 3 runs (20 atoms, 150 k-points, spin-polarised): from 26 s (bands at 67 k-points) to 30 s (bands at 94 k-points) on 16 vCPUs (AMD EPYC), summing to 85 s.", "Together these used 5.9 vCPU-hours."]}}